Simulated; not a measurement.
{"formula": "Fe2CoSi", "space_group": "F-43m", "property": "relaxed structure and ground state", "method": {"name": "LAK", "program": "VASP 6.6.1", "in_general": "The crystal is relaxed with density functional theory in VASP, a plane-wave PAW code, using LAK, a meta-GGA functional, with spin. DFT starts from a learned potential's guess (PET-MAD or PET-OMat) where that lies near the starting structure, and from the starting structure too where the guess goes far. A few collinear magnetic orders are tried wherever a moment survives, and the relaxation keeps the starting symmetry unless such an order lowers it. All this is at 0 K, for perfectly ordered crystals, without zero-point energy, spin–orbit coupling, a Hubbard U or long-range dispersion forces. VASP gives the energies, forces and stresses, and our own optimiser moves the atoms and the cell, with the stress corrected for the finite cutoff."}, "values": {"volume_Å3_per_atom": 11.47, "density_g_per_cm3": 7.19, "formation_energy_eV_per_atom": -0.135, "band_gap_eV": 0.0, "magnetic_order": "ferromagnetic", "net_spin_moment_μB_per_formula_unit": 6.27, "largest_atomic_spin_moment_μB": 2.97}, "structure": {"cell": {"a": 5.683}, "sites": [["Fe", "4a", 0, 0, 0], ["Fe", "4c", 0.25, 0.25, 0.25], ["Co", "4b", 0.5, 0.5, 0.5], ["Si", "4d", 0.75, 0.75, 0.75]], "relaxed_in": "LAK", "starting_structure": "a calculated one from the Materials Project", "before_relaxation": {"space_group": "F-43m", "cell": {"a": 5.559}, "sites": [["Fe", "4a", 0, 0, 0], ["Fe", "4c", 0.25, 0.25, 0.25], ["Co", "4b", 0.5, 0.5, 0.5], ["Si", "4d", 0.75, 0.75, 0.75]]}}, "notes_on_the_results": {"notes": ["Relaxed Fe₂CoSi: space group F-43m, 4 atoms in the primitive cell, 11.47 Å³ per atom, 7.19 g/cm³", "Neighbours: Fe1 has 4 Fe at 2.46 Å, 4 Si at 2.46 Å and 6 Co at 2.84 Å. Fe2 has 4 Fe at 2.46 Å, 4 Co at 2.46 Å and 6 Si at 2.84 Å. Co has 10 Fe (4 at 2.46 and 6 at 2.84 Å) and 4 Si at 2.46 Å. Si has 10 Fe (4 at 2.46 and 6 at 2.84 Å) and 4 Co at 2.46 Å.", "Formation energy: −0.135 eV per atom, from ferromagnetic bcc Fe (space group Im-3m), ferromagnetic fcc Co (space group Fm-3m; LAK puts this form 66 meV per atom lower than hcp Co) and Si (space group Fd-3m).", "Magnetism: ferromagnetic, with a net moment of 6.27 μB per formula unit (μ₀M = 1.592 T). The moments within atomic spheres, whose radii are about 0.4 of each atom's shortest bond and so grow with it, are Fe1 2.24, Fe2 2.97, Co 1.60, Si −0.05 μB.", "This is the lowest state found from 17 collinear starts. On the structure relaxed from parallel spins, rougher runs with fewer k-points give the states these energies in meV per Fe or Co atom, by the share of pairs that are opposed: parallel, 0; 1/4 of Fe1–Fe2 at 2.47 Å, 1/4 of Co–Fe2 at 2.47 Å and 1/3 of Co–Fe1 at 2.85 Å, +100; 1/4 of Fe1–Fe2 at 2.47 Å, 1/4 of Co–Fe2 at 2.47 Å and half of Co–Fe1 at 2.85 Å, +115. With each relaxed and with the full k-points, the best other state of short period lies 107 meV per Fe or Co atom higher. An order that turns over less often, as with two layers up and two down, or unevenly, as with one spin in four, lies closer to parallel spins, at +84 meV per Fe or Co atom with the full k-points, but isn't counted as the best other state. The list leaves out further states, from +236 up.", "Band gap (LAK): none, so it is a metal. The density of states at the Fermi level, averaged over about 0.1 eV, is 0.70 per eV per atom. Its spin polarisation is 50%, in favour of the minority spin."]}, "run_times": {"this_calculation": ["The learned potential PET-OMat, first guess at the structure, which DFT may not use (4 atoms): 11 s on 4 vCPUs (AMD EPYC).", "VASP, LAK single point, 18 runs (light settings): from 56 s (4 atoms, 5×5×5 k-mesh, spin-polarised) to 2.4 h (8 atoms, 256 k-points, spin-polarised) on 4 vCPUs (AMD EPYC), summing to 5.4 h.", "VASP, LAK single point, 3 runs (spin-polarised): from 6.2 min (8 atoms, 500 k-points) to 23 min (16 atoms, 240 k-points) on 16 vCPUs, summing to 39 min.", "The learned potential PET-OMat, finite-difference Hessian to precondition DFT's relaxation, 7 runs: from 9 s (8 atoms) to 16 s (4 atoms) on 4 vCPUs, summing to 75 s.", "VASP, LAK relaxation (4 atoms, 432 k-points, spin-polarised, 5 steps): 6.7 min on 4 vCPUs (AMD EPYC).", "VASP, LAK relaxation, 5 runs (spin-polarised): from 4.2 min (4 atoms, 13×13×13 k-mesh, 3 steps) to 37 min (16 atoms, 108 k-points, 5 steps) on 16 vCPUs, summing to 95 min.", "VASP, LAK relaxation (16 atoms, 240 k-points, spin-polarised, 3 steps): 33 min on 32 vCPUs (Intel Xeon).", "VASP, LAK single point with band energies (4 atoms, 13×13×13 k-mesh, bands at 96 k-points, spin-polarised): 3.1 min on 16 vCPUs (AMD EPYC).", "Together these used 77 vCPU-hours."]}}